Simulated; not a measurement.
{"property": "XPS core-level shifts at a defect", "host": "zinc-blende GaAs", "formula": "GaAs", "space_group": "F-43m", "defect": "O on a site of As next to an interstitial H", "symbol": "O_As–H_i(+2)", "charge": 2, "series": ["Core-level shifts of O in zinc-blende GaAs", "Core-level shifts of the host's atoms around a guest on a site of As next to an interstitial H in zinc-blende GaAs"], "method": "Every value is calculated by DFT, and not measured, in the plane-wave PAW program VASP 6.6.1. The cell has 216 sites, on a lattice from r²SCAN in our DFT code, with one mean-value k-point, a cutoff of 410 eV, a finer grid for the density than usual and the PAW files As_GW, Ga_GW, H and O. The Ga that gets a hole has Ga_d_GW instead, whose d shell is in the valence, both with the hole and without, but not in the relaxation or the table of atoms. The start is the lowest state of this charge in an earlier search of many sites, shapes and spins, in r²SCAN and HSE06. Its relaxation is in the meta-GGA r²SCAN, as a closed shell. That state's bonds, charges and core levels are used to choose at most three atoms, within 5.5 Å of the defect. On that structure, r²SCAN, the screened hybrid HSE06 and the GGA PBEsol give each one's binding energy as the difference of two total energies (ΔSCF), without and with a whole core hole. Its electron leaves the cell, the valence electrons relax, and the atoms and the other core electrons are held. The hole has no spin, and there is no spin–orbit coupling. Such an energy holds a constant of the PAW file, so only its shift is given, from a reference in the same supercell. Our own code aligns each cell with the perfect one by its far atoms' core levels, and takes out the potential of a charged defect's images, as Kumagai and Oba's point charges (Phys. Rev. B 89, 195205) in the crystal's calculated static permittivity. Bader charges are from critic2, with the smooth valence density summed in the whole density's basins, so they can differ from all-electron ones. The warm-ups start from neutral atoms' density, which in a charged cell draws a harmless warning from VASP's mixer (BRMIX).", "definitions": "A positive shift is to a higher binding energy. It's that between two peaks of one sample, with one Fermi level, in the limit of few defects. A defect that moves the Fermi level also moves all the peaks together, which isn't counted. A charged defect's own potential is counted, with no screening by free carriers or by a nearby defect of the other sign. The initial-state part is from the Kohn–Sham core level in the ground state, and the screening part is the rest, which is negative where the electrons screen the hole better than at the reference. The final state is the one that an SCF with a closed shell reached, and there are no satellites, widths or intensities. Few atoms lie beside a dilute defect, so a shift doesn't show that its peak could be seen. A small v is a vacancy.", "lab_check": "This method missed its lab check, whose mark was a mean miss of 25%. On 36 shifts of a host's atom with one or two known bonds changed, r²SCAN's mean miss was 0.63 eV, or 56% of the measured shifts' mean size (59% in HSE06 and 52% in PBEsol). Of the 34 that were measured at 0.3 eV or more, it gave 33 the right sign and 1 almost no shift, but it gave the smaller shift of Si–H in silicon the wrong sign. All are lines of O, C, Si, Ge or As, so no metal's line was checked, and none was measured at a lone defect in a bulk crystal. They are of the same bond at a surface, at an interface or in a film, where its strain, screening and charge differ. Our shift was too large in 13 of the 14 where our defect was charged (mostly O–H), and too small in 15 of the 22 where it was neutral. On 6 shifts between two forms of a guest, mostly in heavily doped or implanted samples, r²SCAN's mean miss was 2.55 eV (89%), with every sign right. Most of that miss is from two shifts in SiO₂ between forms of opposite charge, which it made about 2.5 times too large.", "known_error": "In our tests in r²SCAN, a cell about twice as large moved 35 shifts at 16 charged defects by a mean 0.02 eV (1.5% of their mean size) and at most 0.08, and 12 shifts at 6 neutral ones by a mean 0.04 eV (6%) and at most 0.15, at a deep defect in silicon. A cutoff of 600 eV with harder PAW files for the light elements moved 20 shifts by a mean 0.01 eV (0.7%). Like atoms' core levels in the perfect cells differ by up to 0.04 eV, and mostly by under 0.01, so a shift of under 0.1 eV means little. Searching 61 defects again, with three times the random moves, found a lower state at 7 of their 183 stable charges (4%).", "notes": ["H has no core level.", "With one k-point, atoms that should be alike beside a deep defect in silicon can differ in their places and shifts, and the most shifted of them is the one given. This host's narrow gap probably gives it the same error.", "This PAW file for As freezes the shallow 3d shell that holds the hole, which can put its shifts off, above all beside O or F. "], "lines": [{"line": "O 1s", "atom": "O2", "which": "the defect's own O", "neighbours_in_r²SCAN": "1 H at 0.98 Å and 2 Ga at 2.05 to 2.06 Å", "Bader_charge_in_r²SCAN_e": -1.21, "against": "the line of O_As(+1) in the same crystal", "note": "With the hole in the reference the far atoms feel only part of the charge that they do of a hole in the perfect crystal (73% in PBEsol). So some charge may have fallen towards that hole, or another final state may lie close by, and this shift is less sure.", "shift_eV": {"r²SCAN": 1.66, "HSE06": 1.69, "PBEsol": 1.5}, "agreement_between_methods": "The three methods agree on the sign. They span 0.19 eV, or 12% of their mean size.", "parts_in_r²SCAN_eV": {"initial_state": 0.73, "screening": 0.93}, "alignment_and_images_included_in_r²SCAN_eV": 0.18, "reference_sites_in_r²SCAN": [{"neighbours": "3 Ga at 2.02 Å", "Bader_charge_e": -1.17}]}, {"line": "Ga 2p", "atom": "Ga3", "which": "the Ga whose bonds the defect changes most, or one of several such, which is on or near a site of its own, 2.1 Å from the nearest part of the defect", "neighbours_in_r²SCAN": "1 O at 2.05 Å and 3 As at 2.42 to 2.50 Å", "Bader_charge_in_r²SCAN_e": 0.87, "against": "the line of Ga in the perfect crystal", "shift_eV": {"r²SCAN": 0.88, "HSE06": 0.91, "PBEsol": 0.79}, "agreement_between_methods": "The three methods agree on the sign. They span 0.12 eV, or 14% of their mean size.", "parts_in_r²SCAN_eV": {"initial_state": 0.68, "screening": 0.2}, "alignment_and_images_included_in_r²SCAN_eV": 0.31, "reference_sites_in_r²SCAN": [{"neighbours": "4 As at 2.45 Å", "Bader_charge_e": 0.67}]}, {"line": "As 3d", "atom": "As6", "which": "of the As at and around the defect, the one with the largest initial-state shift, which is on or near a site of its own, 3.0 Å from the nearest part of the defect", "neighbours_in_r²SCAN": "4 Ga at 2.40 to 2.51 Å", "Bader_charge_in_r²SCAN_e": -0.68, "against": "the line of As in the perfect crystal", "shift_eV": {"r²SCAN": 0.62, "HSE06": 0.64, "PBEsol": 0.58}, "agreement_between_methods": "The three methods agree on the sign. They span 0.06 eV, or 10% of their mean size.", "parts_in_r²SCAN_eV": {"initial_state": 0.65, "screening": -0.03}, "alignment_and_images_included_in_r²SCAN_eV": 0.3, "reference_sites_in_r²SCAN": [{"neighbours": "4 Ga at 2.45 Å", "Bader_charge_e": -0.67}]}], "structure_in_r²SCAN": {"shape": "One H lies between the sites, with 1 O at 0.98 Å and 3 Ga at 2.42 to 2.68 Å. One O lies 0.79 Å from a 4-fold site of As, with 1 H at 0.98 Å and 2 Ga at 2.05 to 2.06 Å. Those two atoms are 0.98 Å apart.", "largest_force_eV_per_Å": 0.02, "triplet_above_the_closed_shell_at_this_structure_and_k_point_eV": 1.2, "references": {"O_As(+1)": "One O lies 0.49 Å from a 4-fold site of As, with 3 Ga at 2.02 Å."}, "primitive_cell_Å": ["2.8340 -2.8341 0.0000", "-2.8340 0.0000 -2.8340", "2.8340 2.8341 0.0000"], "supercell_matrix": [[3, 6, 3], [3, 0, 3], [3, 0, -3]], "nearest_image_Å": 17}, "run_times": ["r²SCAN relaxation in VASP, with core levels and a triplet's single point, 2 runs (216 to 217 atoms): 1,952 to 3,541 s each on 16 vCPUs (AMD EPYC).", "r²SCAN relaxation of the perfect cell in VASP, with core levels (216 atoms): 655 s on 16 vCPUs (AMD EPYC).", "r²SCAN single point in VASP, and its Bader charges in critic2, 3 runs (216 to 217 atoms): 820 to 1,191 s each on 16 vCPUs (AMD EPYC).", "r²SCAN single points without a core hole and with each, in VASP, from a semilocal warm-up, 5 runs (216 to 217 atoms): 730 to 2,154 s each on 16 vCPUs (AMD EPYC).", "HSE06 single point without a core hole, in VASP, from a semilocal warm-up, 5 runs (216 to 217 atoms): 1,531 to 3,657 s each on 16 vCPUs (AMD EPYC).", "HSE06 single point with a core hole, in VASP, from a semilocal warm-up, 6 runs (216 to 217 atoms): 1,613 to 2,547 s each on 16 vCPUs (AMD EPYC, Intel Xeon).", "PBEsol single points without a core hole and with each, in VASP, from a semilocal warm-up, 5 runs (216 to 217 atoms): 471 to 1,453 s each on 16 vCPUs (AMD EPYC).", "PBEsol single point without a core hole, in VASP, from a semilocal warm-up (216 atoms): 140 s on 16 vCPUs (Intel Xeon)."]}